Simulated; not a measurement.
{"formula": "TiMnCu4Zn2", "space_group": "P4/mmm", "property": "magnetic moments under pressure", "method": {"name": "r²SCAN, from cells of slightly less and more volume with the shape and atoms relaxed, at 0 K", "program": "dft", "known_error": "In our tests of r²SCAN on three strongly magnetic metals, the net moment's fall with pressure was within 12% of the measured one in two of them, but three times too small in YFe₂, and in 29 crystals whose d ln m/d ln V was 1 or more, another meta-GGA found no magnetic order in half, and typically differed by a factor of two in the rest."}, "notes": ["The remaining notes are on the crystal's structure and ground state.", "r²SCAN can give a metal moments that are too large, or that the real one lacks, and can choose the wrong order."], "structure": {"cell": {"a": 4.233, "c": 5.789}, "sites": [["Ti", "1a", 0, 0, 0], ["Mn", "1d", 0.5, 0.5, 0.5], ["Cu", "4i", 0, 0.5, 0.2499], ["Zn", "1b", 0, 0, 0.5], ["Zn", "1c", 0.5, 0.5, 0]], "relaxed_in": "r²SCAN", "starting_structure": "a calculated one from the Open Quantum Materials Database"}, "values": {"log_moment_slope_with_log_volume": 0.41, "hydrostatic_bulk_modulus_GPa": 132}, "ground_state": {"method": "r²SCAN", "program": "dft", "energy_above_hull_meV_per_atom": 38, "magnetic_order": "antiferromagnetic"}, "notes_on_the_results": {"notes": ["With 2% less and more volume (steps of 0.02 in ln V), and the shape and atoms relaxed, in the same magnetic order, the pressure changes by +2.77 and −2.52 GPa, which is a bulk modulus of 132 GPa. Each 1% of volume changes a by 0.33% and c by 0.34%.", "The integral of the spin density's size, which is 0.58 μB per atom, changes by −0.85% when squeezed and by +0.81% when stretched, so d ln m/d ln V is 0.41."]}, "run_times": {"this_property": ["r²SCAN relaxation in a fixed cell, 7 runs (16 atoms, 432 k-points, spin-polarised): from 38 s (1 step) to 66 s (3 steps) on 16 vCPUs (Intel Xeon), summing to 5.9 min."]}}